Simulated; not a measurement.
{"step": "cyclo[CH(SiCl3)CHCHCHCH]* → (Cp)* + SiCl3*", "abbreviations": {"Cp": "cyclopentadienyl, C5H5"}, "face": "HfSi(210)", "about": "Part of a network of reactions for the thermal atomic layer deposition of HfSi on itself. The slab was cut from the crystal at rev-vdW-DF2's lattice (a = 6.878, b = 3.778, c = 5.234 Å), and is 6.0 Å thick, with its lowest 42% of atoms held and Si outermost. In rev-vdW-DF2 it had the lowest surface energy of 39 endings of 9 low-index faces that aren't polar, each in its smallest cell, at chemical potentials midway between those of the film's equilibria with its two neighbouring solids. In rev-vdW-DF2's tests of this slab with Cl, CO and an adatom, a finer k-mesh than the energies' moved an energy of adsorption by up to 0.004 eV (0.2%), a wider cell (where the site was the same) by 0.009 eV (0.5%), and more held layers by 0.07 eV (4.1%), where the percentages are of those energies' mean size.", "method": "Plane-wave PAW DFT in our DFT code. rev-vdW-DF2 made the structures and vibrations, from starts that learned potentials proposed, and r²SCAN+rVV10, optB88-vdW and RPBE are single points on those structures. optB88-vdW is close kin to rev-vdW-DF2, so their agreement shows little, and RPBE has no dispersion, so it binds large fragments too weakly. A star marks what is adsorbed. Each fragment is alone in its cell on a clean face, where a film that grows is crowded and rough. Energies are electronic, with no zero-point energy unless they say so. The slab is Hf24Si24, with its lowest 20 atoms held, in a cell of 1.07 nm² by 25 Å, with a dipole correction. Its k-mesh is 2×2 shifted for structures and 3×3 for energies, which are extrapolated from a Gaussian smearing of 0.2 eV. Each energy had a search for lower electronic states. rev-vdW-DF2's also tested for a magnet, and the other methods have spin only where it found one. Wavenumbers are with the slab held still, so by the reduced mass the stretch of a bond to one of its atoms is too low, by up to about half where that atom is much the lighter. Reactants and products are each at their lowest found, and apart, from runs that aren't among those timed here. For a metal complex that any cycle doses, a whole silane, H2, O2, O3 and N2O, that is only among the forms in which it lands from the gas. Free molecules and solids were relaxed in rev-vdW-DF2 too, in cells and meshes of their own, and each method has one cutoff for them and the slab. Atoms count as bonded within 1.22 times the sum of their covalent radii plus 0.1 Å, and hollows of different stacking aren't told apart.", "search": "The learned potential PET-MAD began 18 scans and 40 guesses with the bonds half made, and refined the lowest, which it also tried at 24 other places. Another learned potential climbed from 32 copies of the lowest tops. DFT tried 3 of the lowest paths, and a lower one may exist. Moves between sites and conformers are taken to be faster than the step. One calculator jumped between all these structures, which is the likely cause of any warning on its trajectory's energy.", "known_errors": ["Against 15 barriers of small molecules on Ru, Rh, Ir and NiAl, derived from measurements (three are those of functionals that match molecular beams, one of them RPBE), the mean absolute error was 0.41 eV (46% of the mean size) in rev-vdW-DF2, 0.50 (55%) in r²SCAN+rVV10, 0.35 (39%) in optB88-vdW and 0.16 (18%) in RPBE. On average rev-vdW-DF2 put the 7 from the gas 0.56 eV (77%) too low, the 5 splittings on the surface 0.29 eV (31%) too low and the 3 recombinations 0.28 eV (22%) too high. In rev-vdW-DF2, 29 differences between them of over 0.2 eV (0.87 on average) were 58% off, and 86% had the right sign. So rev-vdW-DF2 missed our pass mark (0.2 eV and 25%, with differences under 50% off and 85% right in sign). RPBE met it. Trends between faces are barely tested. No measured case had a halogen, a precursor or a large ligand, or was on Mo or a silicide.", "A random 162 steps were searched again on PET-MAD alone, about three times as hard and from another seed. In rev-vdW-DF2 its top was over 0.1 eV lower (about 14% of a typical barrier) in 24, and that much higher in 11. Only 10 of the lower ones were converged saddles that lead to the products, and those were at most 0.5 eV lower.", "As a test of the program alone, VASP made r²SCAN+rVV10 single points on the same structures for 1099 steps of smaller fragments without spin. Its barriers differed from our DFT code's by a mean 0.004 eV (0.6% of their mean size), and by at most 0.03."], "outcome": "The top is a saddle that was converged on DFT's forces, with a negative curvature along its mode. DFT relaxations from its two sides gave the structures before and after it. Those could stop at 0.05 eV/Å, so either may be a shelf and no true minimum.", "top_above_the_reactants_eV": {"rev-vdW-DF2": 0.42, "r²SCAN+rVV10": 0.68, "optB88-vdW": 0.47, "RPBE": 0.63, "range": "0.26 eV, 47% of their mean size (0.26 eV without RPBE)"}, "top_above_the_free_molecule_eV": {"rev-vdW-DF2": -0.74, "r²SCAN+rVV10": -0.53, "optB88-vdW": -0.79, "RPBE": 0.88, "range": "1.67 eV, 227% of their mean size (0.26 eV without RPBE)", "signs": "differ, but only by RPBE's"}, "reaction_energy_eV": {"rev-vdW-DF2": -2.14, "r²SCAN+rVV10": -2.04, "optB88-vdW": -2.1, "RPBE": -1.83, "range": "0.31 eV, 15% of their mean size (0.10 eV without RPBE)", "signs": "agree"}, "rates": {"about": "By transition-state theory, at kT/h over the highest in free energy of the top and the two sides, with no tunnelling, diffusion or count of equivalent paths. Where two fragments meet, a constant is per site, and is to be multiplied by both coverages. The adsorbate's atoms vibrate harmonically on a rigid slab, with imaginary modes and those under 50 cm⁻¹ raised to that, which understates the entropy of what is loosely bound.", "°C": [200, 300, 400], "forward": {"rev-vdW-DF2_zero_point_change_to_the_top_eV": -0.02, "rev-vdW-DF2_prefactor_over_the_top_at_300_°C_per_s": "2.4e+12", "log10_rate_constant_per_s": {"rev-vdW-DF2": [8.1, 8.9, 9.4], "r²SCAN+rVV10": [5.4, 6.6, 7.5], "optB88-vdW": [7.6, 8.5, 9.1], "RPBE": [5.9, 7.1, 7.9], "range": [2.7, 2.3, 1.9], "range_without_RPBE": [2.7, 2.3, 1.9]}}, "backward": {"rev-vdW-DF2_zero_point_change_to_the_top_eV": -0.05, "rev-vdW-DF2_prefactor_over_the_top_at_300_°C_per_s": "5.8e+12", "log10_rate_constant_per_s": {"rev-vdW-DF2": [-14.1, -9.4, -6.1], "r²SCAN+rVV10": [-15.7, -10.7, -7.2], "optB88-vdW": [-14.0, -9.3, -6.0], "RPBE": [-12.9, -8.4, -5.2], "range": [2.8, 2.3, 2.0], "range_without_RPBE": [1.7, 1.4, 1.2]}}, "from_the_gas": {"about": "Of an ideal gas that is trapped at every collision, and then either leaves or takes this step, on 15 sites a nm².", "collisions_per_site_and_s_at_10_Pa": [5700.0, 5200.0, 4800.0], "log10_chance_per_collision": {"rev-vdW-DF2": [0.0, 0.0, -0.2], "r²SCAN+rVV10": [-0.2, -0.8, -1.3], "optB88-vdW": [0.0, 0.0, -0.1], "RPBE": [-14.8, -13.0, -11.8], "range": [14.8, 13.0, 11.7], "range_without_RPBE": [0.2, 0.8, 1.2]}}}, "in_rev-vdW-DF2": {"apart": {"cyclo[CH(SiCl3)CHCHCHCH]*": "Cl to 1 Hf; C to 1 Hf (×2)", "(Cp)*": "C to 1 Hf (×5)", "SiCl3*": "Si to 1 Hf; Cl to 1 Hf (×2)"}, "along_the_path": {"before": {"eV_against_the_top_on_the_structures_mesh": -0.32, "parting_Si2–C5_Å": 1.88, "bonded": "Cl to 1 Hf; C to 1 Hf (×3); C to 2 Hf"}, "top": {"eV_against_the_top_on_the_structures_mesh": 0.0, "parting_Si2–C5_Å": 2.24, "bonded": "Cl to 1 Hf; C to 1 Hf (×5)"}, "after": {"eV_against_the_top_on_the_structures_mesh": -1.64, "parting_Si2–C5_Å": 4.06, "bonded": "Cl to 1 Hf (×2); Si to 1 Hf and 1 Si; C to 1 Hf (×5)"}}, "at_the_top": {"bonds_to_the_slab_Å": {"Cl4–Hf(s)": [2.63], "C5–Hf(s)": [2.86], "C7–Hf(s)": [2.58], "C9–Hf(s)": [2.48], "C11–Hf(s)": [2.47], "C13–Hf(s)": [2.52]}, "own_bonds_Å": {"Cl1–Si2": 2.11, "Si2–Cl3": 2.1, "Si2–Cl4": 2.33, "Si2–C5": 2.24, "C5–C7": 1.45, "C7–C9": 1.43, "C9–C11": 1.41, "C5–C13": 1.47, "C11–C13": 1.45}, "bader_charge_e": -1.02, "bader_charges_e": {"Cl1": -0.73, "Si2": 1.84, "Cl3": -0.71, "Cl4": -0.7, "C5": -0.19, "C7": -0.18, "C9": -0.15, "C11": -0.17, "C13": -0.27}, "work_function_eV": {"clean": 4.4, "with_it": 4.82}, "d_band_centre_of_the_bonded_atoms_when_clean_eV": 1.36, "largest_move_of_a_slab_atom_Å": 0.43, "wavenumbers_cm-1": "163i 26 46 51 65 75 87 107 164 166 175 179 216 274 284 307 459 472 515 586 758 769 778 809 832 869 956 964 1019 1037 1065 1148 1204 1265 1309 1361 1388 2904 2974 3115 3128 3153", "structure_Å": "Cl1 0.00 0.00 3.73; Si2 1.75 1.17 3.71; Cl3 2.69 0.81 5.56; Cl4 3.12 -0.14 2.36; C5 1.29 2.60 2.05; H6 1.34 1.66 1.48; C7 0.02 3.28 2.15; H8 -0.94 2.78 2.31; C9 0.27 4.67 2.41; H10 -0.46 5.41 2.72; C11 1.65 4.90 2.22; H12 2.17 5.83 2.46; C13 2.27 3.66 1.79; H14 3.36 3.50 1.82; Hf(s) 3.02 -0.06 -0.26; Hf(s) 0.72 4.48 -0.03"}}, "notes": ["cyclo[CH(SiCl3)CHCHCHCH]* is taken as it lands from the gas, with no full bond from its Si to the slab. A form with one may be much lower, and may be the one in which it lands on another face.", "In RPBE the reactant lies above the free molecule at this structure, so that method's rates here mean little."], "run_times": ["a search for a fragment's poses with the learned potential PET-MAD (62 atoms): 776 s on 16 vCPUs (Intel Xeon).", "a search for a step's saddles with the learned potential PET-MAD (62 atoms): 1,446 s on 16 vCPUs (Intel Xeon).", "rev-vdW-DF2 search for a saddle and its ends in our DFT code, with the learned potential PET-MAD choosing the steps, 2 runs (62 atoms): 646 to 4,735 s each on 16 vCPUs (AMD EPYC, Intel Xeon).", "rev-vdW-DF2 relaxation of a slab in our DFT code (48 atoms): 69 s on 16 vCPUs (Intel Xeon).", "rev-vdW-DF2 single point on a slab in our DFT code, with a search for lower electronic states, 3 runs (48 to 62 atoms): 46 to 212 s each on 16 vCPUs (AMD EPYC).", "r²SCAN+rVV10 single point on a slab in our DFT code, with a search for lower electronic states, 2 runs (48 to 62 atoms): 94 to 116 s each on 16 vCPUs (AMD EPYC).", "optB88-vdW single point on a slab in our DFT code, with a search for lower electronic states, 2 runs (48 to 62 atoms): 55 to 56 s each on 16 vCPUs (Intel Xeon).", "RPBE single point on a slab in our DFT code, with a search for lower electronic states, 2 runs (48 to 62 atoms): 33 to 51 s each on 16 vCPUs (AMD EPYC).", "searches for saddles and their ends with a learned potential, and not DFT (62 atoms): 29 s on one shared H100.", "rev-vdW-DF2 force constants of an adsorbate by finite differences in our DFT code, 3 runs (62 atoms): 322 to 1,484 s each on 16 vCPUs (AMD EPYC, Intel Xeon)."]}